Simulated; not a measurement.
{"formula": "Ta3Nb3Ir2", "space_group": "Pmm2", "property": "optical response and colour of a metal", "method": {"name": "r²SCAN", "program": "dft", "known_error": "In our tests on 21 metals, its reflectance near 633 nm missed the measured one by 4 percentage points in the median, but by 19 to 28 in copper, TiN and AuAl₂, and in an earlier test by 38 in VN."}, "notes": ["The spectrum is that of independent particles, without local fields or spin–orbit coupling. The free electrons' damping isn't calculated, but taken as 0.1 eV. The transitions between bands are smeared by 0.1 eV, and their lifetimes, which would smooth peaks and dips, are left out.", "A reflectance is a flat surface's at normal incidence, and the colour is that of its mirror reflection in daylight. They and ε are means over polarisations. The film is free-standing and has that mean ε, and the sunlight is AM1.5G. The sphere is far smaller than the wavelength, and a value for a range is a mean over photon energy.", "The lowest plasmon is taken as the first energy at which ε₁ rises through zero with an ε₂ under 2, or under 5 if that zero is sharp. The strongest peak of energy loss can lie far higher. Over 8 eV ε₁ often grazes zero, so the plasmon can be many eV wide, and another zero could have counted. Its energy hasn't been tested against measurement."], "structure": {"cell": {"a": 5.119, "b": 5.17, "c": 5.146}, "sites": [["Ta", "1a", 0, 0, 0], ["Ta", "2h", 0.5, 0.2497, 0.2489], ["Nb", "1a", 0, 0, 0.4986], ["Nb", "2f", 0.2503, 0.5, 0.7495], ["Ir", "1b", 0, 0.5, 0.2475], ["Ir", "1c", 0.5, 0, 0.7511]], "relaxed_in": "r²SCAN", "starting_structure": "a calculated one from the Open Quantum Materials Database"}, "values": {"unscreened_plasma_energy_of_free_electrons_eV": 3.98, "polarisation_of_plasmon_and_onset": "none, as they are those of the mean ε", "lowest_plasmon_eV": 16.32, "interband_onset_eV": null, "reflectance_percent": {"450 nm": 65, "550 nm": 63, "633 nm": 64, "650 nm": 63}, "permittivity_at_633_nm": {"ε1": 0.72, "ε2": 39}, "interband_ε2": {"0.5 eV": 78, "0.75 eV": 68, "1 eV": 60, "1.25 eV": 41, "1.5 eV": 42, "2 eV": 38, "3 eV": 20, "5 eV": 11}, "colour_CIELAB": {"L*": 84, "a*": 0, "b*": -1, "C*": 1}, "sunlight_absorbed_by_an_opaque_piece_percent": 35, "daylight_through_a_10_nm_film_percent": 11, "width_of_hyperbolic_range_eV": 0.0, "absorption_of_a_small_sphere_in_water_um2_per_um3": {"400 to 700 nm": 9.2, "700 to 1350 nm": 3.1}, "mean_interband_ε2_from_800_to_2500_nm": 57}, "ground_state": {"method": "r²SCAN", "program": "dft", "energy_above_hull_meV_per_atom": 0, "magnetic_order": "none"}, "notes_on_the_results": {"notes": ["The DFT code found the electrons' ground state again for the spectrum, with its own PAW datasets, at the structure that an earlier build had relaxed. The spectrum's ε₁ includes, at each photon energy, the part from the empty bands above those that are summed, and from the atoms' cores where their datasets allow that.", "The mean ε₁ first rises through zero at 0.45 eV, but with an ε₂ of 95 that is too damped to count as a plasmon. The lowest zero that is sharp, or has little loss, is the plasmon at 16.32 eV.", "Up to 8 eV, the mean ε₂ of the transitions between bands has a local peak of 78 at 0.5 eV. It is already over 1 at 0.3 eV, the lowest energy that is looked at, so no onset is given. A clear window, in which it stays under 1 just above the plasmon, is looked for only where the plasmon lies under 5 eV.", "The absorption of a small sphere of it in water has no strong, clear peak between 0.5 and 5 eV, but rises to 43 μm² per μm³ by 5 eV. The sphere's plasmon needs ε₁ near −3.5 and a small ε₂.", "From 4.99 eV to 5.32 eV, ε₁ is negative for one polarisation and positive for another, and that is the widest of several such stretches. But to count as hyperbolic it has to be larger in size than ε₂ in both, and no such range is 0.05 eV wide. Within that stretch it comes nearest at 5.18 eV, where ε is −1.3 + 12i along a, 1.3 + 11i along b and −0.07 + 12i along c.", "ε₁ only grazes zero at the plasmon of 16.32 eV, so a small change in ε₁ would remove that crossing. At energies just above the plasmon it stays under 0.01, and it turns negative again at 16.34 eV. Its widest positive stretch after that is from 22.59 eV to the spectrum's end, at 24.00 eV."]}, "run_times": {"this_property": ["r²SCAN single point with independent-particle optics (8 atoms, 432 k-points, 83 empty bands, k·p interpolation between the k-points): 48 s on 16 vCPUs (Intel Xeon)."]}}